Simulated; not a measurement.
{"material": "amorphous SiO₂/largely crystalline HfO₂ with an oxide layer of 75% Ga and 25% La", "family": "dipole layers between amorphous silica and largely crystalline hafnia", "design": {"dopant": "Ga", "codopant": "La", "share": 25}, "added_cations_1e14_per_cm2": {"Ga": 5.44, "La": 1.81}, "method": "Learned potentials made this structure. NEP89 quenched the two films, and PET-MAD relaxed them, and then, with every mass set to 25 u, melted the middle of the stack at 5000 K, held it at 3200 K for 4.5 ps, cooled it to 1400 K in 9 ps and then to 100 K, and relaxed it. r²SCAN at 500 eV (PAW, Γ point, dipole correction) then relaxed it for up to 12 steps, towards 0.12 eV/Å. Atoms tagged 0 stayed where the potentials put them, and those tagged 2 moved as one body. The undoped stacks' and crystalline oxides' values were calculated beforehand in the DFT code, with the same PAW files. A threshold shift is the vacuum step of a blank, which is the same stack with a layer of HfO₂, less this stack's.", "check_against_measurements": "This method missed its check: for six elements, differences between mean shifts were 0.32 V off, where 0.25 was allowed and predicting no change gives 0.44. That supports a large change's direction, and not its size. The other quantities are unchecked. No measured shift was compared for Ga.", "limits": "There is no silicon channel, gate metal or fixed charge, and the layer was put at the interface by hand. The potentials have no explicit long-range electrostatics. PET-MAD's energies favour large dipoles more than r²SCAN's do, so it probably exaggerates differences between layers. The slab's free faces can set its gap. The melt's height is fixed by an assumed volume for each oxide, which the added thickness mostly repeats.", "note": "This is one small glass. Its step scatters from glass to glass by 0.6 to 1.2 V, depending on the layer, so only the mean of many is a prediction. A state's shares are as the DFT code divides it among the atoms, and another division would give other shares.", "zero_of_the_shifts": "The blank only adds HfO₂ to HfO₂, which should shift nothing, yet its vacuum step lies 0.26 ± 0.05 V from that of the stack with no layer, for an unknown cause. So the zero of these shifts is unsure by about that much, and those from the blank were mostly more negative than the measured ones. This layer's mean shift is negative from the blank and positive from the stack with no layer, so the calculation doesn't show which way it moves a threshold.", "threshold_shift_of_all_cells_V": {"mean": -0.151, "standard_error": 0.07, "cells": 128, "mean_from_the_stack_with_no_layer": 0.114}, "r2SCAN": {"vacuum_step_hafnia_less_silica_eV": -2.093, "slab_gap_eV": 3.801, "highest_filled_state_shares": {"O": 0.95, "Si": 0.01, "Hf": 0.01, "Ga": 0.03, "La": 0.0}, "lowest_empty_state_shares": {"O": 0.51, "Si": 0.0, "Hf": 0.28, "Ga": 0.13, "La": 0.08}, "threshold_shift_V": 0.39, "largest_force_left_eV_per_angstrom": 0.105, "dopants": {"Ga": {"effective_coordination_number": 3.99, "oxygen_bond_angstrom": 1.854, "share_of_its_oxygens_on_Si": 0.3, "share_of_its_oxygens_on_Hf": 0.6}, "La": {"effective_coordination_number": 5.12, "oxygen_bond_angstrom": 2.41, "share_of_its_oxygens_on_Si": 0.36, "share_of_its_oxygens_on_Hf": 0.73}}, "Si_O_Si_bridges": 43, "oxygens_on_one_Si": 10, "O_O_bonds": 0}, "structure_from_the_learned_potentials": {"cell_angstrom": [10.5, 10.5, 29.0], "elements": "O O O O O Si Si Si Si O Si Si O O O O O O O O Si Si O O Si Si O O O O Si O O Si Si O O Si O O Si Si Si Si O Si O O O O O O Si Si O O O Si O O O O O Si O O O O O Si O O Hf O Hf Hf Hf Hf O O O O O O O O O O O Hf O O O O O O O O O O O O O O Hf Hf Hf O O O O O Hf Hf Hf O O O O O Hf Hf Hf Hf Hf Hf O Hf O Hf Hf O O O O O Hf Hf O O Hf O O O O Ga O Ga O Ga O O Ga O O Ga La O O O La O O Ga", "tags": "01101001111001001110010101100011110000111111101110000111000000000011100122111121112121122122212112121221121221212121121212212222112211112122211211111111111111111111", "positions_angstrom": [[1.5, 6.109, 8.682], [8.855, 1.833, 12.223], [0.361, 0.432, 11.532], [9.453, 1.032, 5.355], [0.22, 7.782, 10.276], [4.208, 8.184, 6.36], [9.647, 2.476, 6.15], [1.087, 7.666, 11.669], [1.636, 1.422, 11.452], [4.611, 9.897, 11.236], [7.925, 4.935, 9.524], [3.072, 6.487, 8.548], [7.533, 4.379, 8.051], [9.454, 4.314, 12.915], [8.498, 3.562, 5.736], [2.8, 2.696, 7.674], [2.187, 1.454, 9.93], [1.368, 2.931, 11.884], [5.03, 5.834, 12.326], [9.347, 2.106, 7.713], [7.524, 4.675, 6.465], [8.444, 3.368, 12.05], [7.769, 8.031, 7.794], [0.742, 5.11, 18.111], [6.704, 9.218, 7.824], [0.028, 6.753, 9.031], [9.275, 5.828, 9.461], [3.265, 4.152, 5.59], [8.193, 6.123, 6.08], [9.105, 8.671, 5.554], [4.645, 2.248, 14.191], [6.851, 3.42, 12.397], [8.999, 0.611, 9.836], [5.711, 2.596, 11.533], [9.963, 10.041, 5.866], [0.976, 9.902, 5.347], [5.645, 8.907, 6.638], [2.952, 1.328, 8.539], [6.208, 1.388, 10.55], [5.846, 1.953, 15.188], [5.069, 5.413, 10.735], [3.365, 9.614, 12.211], [9.274, 0.522, 11.396], [4.93, 5.3, 13.839], [2.426, 8.531, 11.41], [2.338, 2.895, 6.117], [8.553, 9.767, 12.061], [3.889, 6.292, 10.006], [6.584, 5.661, 10.131], [3.351, 7.867, 7.713], [0.69, 3.065, 5.985], [9.98, 10.101, 7.488], [4.397, 5.188, 6.228], [5.345, 0.093, 9.993], [6.038, 9.301, 9.3], [4.877, 3.762, 10.73], [5.934, 4.643, 6.025], [2.359, 10.478, 5.962], [3.961, 5.355, 7.796], [3.424, 9.337, 5.54], [2.252, 0.192, 7.594], [2.692, 1.472, 5.367], [4.458, 0.77, 8.802], [8.807, 7.499, 6.687], [10.143, 7.243, 7.55], [4.354, 6.725, 5.613], [2.614, 0.55, 12.395], [8.432, 3.717, 10.463], [4.899, 1.789, 12.668], [9.003, 0.622, 8.27], [7.481, 0.161, 7.84], [6.285, 5.354, 14.734], [3.887, 5.026, 23.224], [5.037, 3.274, 23.649], [3.238, 1.299, 19.641], [2.519, 2.104, 16.552], [10.299, 6.869, 17.145], [7.922, 9.21, 16.726], [10.287, 3.284, 23.653], [7.379, 7.378, 16.031], [4.08, 7.332, 18.829], [1.147, 3.515, 20.058], [2.595, 3.282, 23.6], [1.606, 6.709, 20.061], [5.357, 5.026, 21.835], [3.724, 3.436, 19.709], [9.318, 9.169, 18.093], [5.356, 8.527, 21.833], [10.283, 10.283, 23.648], [9.004, 8.767, 13.675], [7.841, 10.282, 23.599], [7.883, 8.531, 21.641], [5.358, 1.529, 21.83], [7.53, 0.856, 17.363], [2.592, 10.279, 23.596], [4.259, 1.794, 17.848], [6.118, 8.808, 17.611], [2.636, 1.534, 21.641], [9.817, 8.348, 15.668], [2.634, 8.533, 21.636], [0.404, 8.354, 13.029], [5.034, 10.278, 23.646], [5.032, 6.776, 23.648], [8.629, 3.494, 18.764], [5.702, 8.652, 19.483], [1.222, 10.284, 22.123], [0.466, 10.32, 18.163], [7.885, 5.03, 21.643], [10.283, 6.78, 23.649], [3.87, 6.167, 14.785], [7.84, 6.784, 23.599], [1.232, 4.297, 14.395], [6.476, 3.278, 22.123], [7.777, 1.475, 19.284], [1.225, 3.284, 22.125], [6.702, 10.361, 19.976], [6.5, 6.835, 20.002], [7.887, 1.533, 21.642], [4.044, 9.916, 19.57], [7.844, 3.282, 23.6], [0.029, 3.156, 18.41], [3.885, 8.527, 23.221], [9.135, 8.531, 23.227], [2.34, 4.945, 19.396], [6.471, 6.778, 22.124], [9.138, 5.03, 23.227], [2.591, 6.783, 23.592], [3.89, 1.528, 23.224], [1.282, 8.413, 17.963], [7.584, 5.177, 19.365], [6.473, 10.279, 22.123], [0.106, 8.533, 21.837], [3.069, 4.175, 16.97], [1.533, 10.228, 19.941], [9.755, 1.256, 19.013], [1.719, 1.697, 18.445], [9.139, 1.533, 23.228], [2.537, 8.392, 19.519], [0.108, 1.537, 21.837], [2.636, 5.028, 21.639], [1.22, 6.782, 22.12], [6.469, 3.018, 19.866], [0.556, 2.862, 16.498], [0.106, 5.032, 21.835], [3.607, 9.05, 13.693], [7.973, 6.086, 14.791], [8.618, 2.784, 15.074], [0.819, 4.494, 12.564], [8.812, 6.309, 18.435], [7.536, 1.477, 15.53], [1.547, 6.717, 16.041], [9.439, 5.478, 15.748], [10.06, 3.799, 15.138], [8.186, 7.1, 13.325], [8.002, 10.199, 14.961], [5.121, 3.331, 18.507], [5.325, 6.633, 16.715], [4.274, 3.838, 14.013], [1.351, 6.105, 11.99], [1.471, 0.211, 16.445], [1.833, 8.829, 15.02], [6.064, 4.815, 17.988], [3.31, 1.623, 14.853], [2.403, 5.198, 15.522]]}, "structure_after_r2SCAN": {"cell_angstrom": [10.5, 10.5, 29.0], "elements": "O O O O O Si Si Si Si O Si Si O O O O O O O O Si Si O O Si Si O O O O Si O O Si Si O O Si O O Si Si Si Si O Si O O O O O O Si Si O O O Si O O O O O Si O O O O O Si O O Hf O Hf Hf Hf Hf O O O O O O O O O O O Hf O O O O O O O O O O O O O O Hf Hf Hf O O O O O Hf Hf Hf O O O O O Hf Hf Hf Hf Hf Hf O Hf O Hf Hf O O O O O Hf Hf O O Hf O O O O Ga O Ga O Ga O O Ga O O Ga La O O O La O O Ga", "tags": "01101001111001001110010101100011110000111111101110000111000000000011100122111121112121122122212112121221121221212121121212212222112211112122211211111111111111111111", "positions_angstrom": [[1.5, 6.109, 8.682], [8.786, 1.824, 12.24], [0.292, 0.415, 11.525], [9.453, 1.032, 5.355], [0.21, 7.808, 10.255], [4.208, 8.184, 6.36], [9.647, 2.476, 6.15], [0.983, 7.644, 11.693], [1.586, 1.38, 11.442], [4.545, 9.863, 11.241], [7.915, 4.95, 9.519], [3.072, 6.487, 8.548], [7.533, 4.379, 8.051], [9.359, 4.286, 12.905], [8.498, 3.562, 5.736], [2.8, 2.696, 7.674], [2.182, 1.425, 9.938], [1.322, 2.887, 11.893], [4.963, 5.879, 12.278], [9.347, 2.106, 7.713], [7.524, 4.675, 6.465], [8.328, 3.341, 12.046], [7.769, 8.031, 7.794], [0.408, 5.26, 17.975], [6.704, 9.218, 7.824], [0.029, 6.752, 9.027], [9.288, 5.81, 9.469], [3.265, 4.152, 5.59], [8.193, 6.123, 6.08], [9.105, 8.671, 5.554], [4.327, 2.347, 14.076], [6.741, 3.382, 12.392], [8.968, 0.678, 9.83], [5.599, 2.618, 11.486], [9.963, 10.041, 5.866], [0.976, 9.902, 5.347], [5.645, 8.907, 6.638], [2.952, 1.328, 8.539], [6.146, 1.367, 10.593], [5.512, 2.025, 15.077], [5.063, 5.455, 10.694], [3.336, 9.584, 12.266], [9.206, 0.529, 11.386], [4.684, 5.385, 13.773], [2.376, 8.452, 11.571], [2.338, 2.895, 6.117], [8.441, 9.772, 11.985], [3.889, 6.347, 9.988], [6.585, 5.708, 10.119], [3.351, 7.867, 7.713], [0.69, 3.065, 5.985], [9.98, 10.101, 7.488], [4.397, 5.188, 6.228], [5.307, 0.068, 10.007], [6.027, 9.297, 9.303], [4.86, 3.811, 10.641], [5.934, 4.643, 6.025], [2.359, 10.478, 5.962], [3.961, 5.355, 7.796], [3.424, 9.337, 5.54], [2.252, 0.192, 7.594], [2.692, 1.472, 5.367], [4.458, 0.77, 8.802], [8.807, 7.499, 6.687], [10.143, 7.243, 7.55], [4.354, 6.725, 5.613], [2.513, 0.48, 12.414], [8.36, 3.72, 10.473], [4.625, 1.906, 12.553], [9.003, 0.622, 8.27], [7.481, 0.161, 7.84], [5.979, 5.442, 14.748], [3.431, 5.212, 23.102], [4.581, 3.461, 23.527], [2.828, 1.496, 19.526], [2.149, 2.281, 16.425], [9.994, 7.007, 17.032], [7.538, 9.372, 16.622], [9.831, 3.471, 23.531], [7.068, 7.497, 16.007], [3.656, 7.515, 18.702], [0.731, 3.699, 19.941], [2.139, 3.469, 23.477], [1.167, 6.892, 19.939], [4.901, 5.212, 21.713], [3.325, 3.621, 19.619], [8.915, 9.392, 17.984], [4.9, 8.714, 21.71], [9.827, 10.47, 23.526], [8.781, 8.78, 13.625], [7.385, 10.468, 23.476], [7.427, 8.718, 21.519], [4.902, 1.715, 21.708], [7.142, 1.017, 17.242], [2.136, 10.466, 23.473], [3.864, 1.967, 17.755], [5.699, 8.998, 17.472], [2.18, 1.721, 21.518], [9.535, 8.474, 15.588], [2.178, 8.719, 21.514], [0.206, 8.32, 13.005], [4.578, 10.464, 23.523], [4.576, 6.962, 23.525], [8.233, 3.67, 18.714], [5.281, 8.852, 19.343], [0.766, 10.47, 22.0], [0.074, 10.516, 18.024], [7.429, 5.216, 21.521], [9.827, 6.967, 23.527], [3.582, 6.276, 14.643], [7.384, 6.971, 23.476], [1.032, 4.35, 14.37], [6.02, 3.465, 22.001], [7.367, 1.662, 19.153], [0.769, 3.471, 22.002], [6.278, 10.545, 19.858], [6.087, 7.034, 19.878], [7.431, 1.72, 21.52], [3.614, 10.102, 19.469], [7.388, 3.468, 23.478], [-0.377, 3.332, 18.29], [3.429, 8.714, 23.099], [8.679, 8.717, 23.104], [1.95, 5.129, 19.288], [6.015, 6.964, 22.002], [8.682, 5.217, 23.105], [2.135, 6.969, 23.469], [3.434, 1.714, 23.102], [0.893, 8.607, 17.833], [7.207, 5.385, 19.25], [6.017, 10.466, 22.001], [-0.35, 8.719, 21.714], [2.76, 4.346, 16.9], [1.093, 10.405, 19.819], [9.35, 1.44, 18.881], [1.322, 1.884, 18.327], [8.683, 1.72, 23.105], [2.111, 8.573, 19.405], [-0.348, 1.723, 21.714], [2.18, 5.214, 21.516], [0.764, 6.968, 21.998], [6.032, 3.184, 19.74], [0.172, 2.992, 16.392], [-0.35, 5.218, 21.712], [3.598, 9.13, 13.789], [7.651, 6.185, 14.796], [8.259, 2.954, 15.017], [0.736, 4.45, 12.522], [8.497, 6.465, 18.359], [7.215, 1.589, 15.382], [1.305, 6.895, 15.974], [9.175, 5.595, 15.665], [9.754, 3.921, 14.973], [7.927, 7.132, 13.296], [7.718, 10.305, 14.846], [4.704, 3.538, 18.375], [4.93, 6.827, 16.604], [3.996, 3.942, 13.897], [1.221, 6.069, 11.953], [1.151, 0.379, 16.326], [1.652, 9.01, 14.94], [5.674, 5.027, 17.89], [2.976, 1.77, 14.749], [2.122, 5.363, 15.441]]}, "run_times": ["melt and quench of 2 cells with the learned potential PET-MAD, 64 runs (164 atoms): 2,254 to 5,695 s each on 4 vCPUs (AMD EPYC, Intel Xeon).", "r²SCAN relaxation, 128 runs (164 atoms): 129 to 1,368 s each on 16 vCPUs (AMD EPYC, Intel Xeon).", "HSE06 single point, 4 runs (164 atoms): 398 to 776 s each on 16 vCPUs (AMD EPYC)."]}